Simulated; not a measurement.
{"formula": "Cr3Si", "space_group": "Pm-3n", "property": "the elastic constants, and the bulk, shear and Young's moduli", "method": {"name": "small strains, starting from the crystal as relaxed in rVV10", "program": "VASP 6.6.1", "run_in": "rVV10", "as_run": ["VASP strained the relaxed crystal, in rVV10."], "in_general": "The cell is strained slightly along each independent direction, its atoms are relaxed, and the elastic constants are read from the stresses, in the ground state's own method and magnetic order. The moduli are Hill's means for a dense polycrystal at 0 K. They say how a perfect crystal gives at first, and nothing of when it yields or breaks. Our DFT code, VASP or ABINIT gives the forces and stresses, and our own scripts fit the constants to them. Outside our DFT code they also relax the atoms, and they correct VASP's stress for its cutoff."}, "notes": ["VASP strained the relaxed crystal, in rVV10."], "structure": {"cell": {"a": 4.528}, "sites": [["Cr", "6c", 0.25, 0, 0.5], ["Si", "2a", 0, 0, 0]], "relaxed_in": "rVV10", "starting_structure": "a measured one from the Crystallography Open Database"}, "values": {"bulk_modulus_in_GPa": 247, "shear_modulus_in_GPa": 155, "Young's_modulus_in_GPa": 386}, "notes_on_the_results": {"notes": ["Elastic constants in GPa (atoms relaxed under strains of about 2%): C₁₁ = 485, C₁₂ = 129, C₄₄ = 142.", "A polycrystal, by Hill's mean: bulk modulus 247 GPa, shear modulus 155 GPa, Young's modulus 386 GPa, Poisson's ratio 0.24."]}, "run_times": {"this_calculation": ["The learned potential PET-OMat, finite-difference Hessian to precondition DFT's relaxation, 2 runs (8 atoms): 11 s each on 4 vCPUs (AMD EPYC).", "VASP, rVV10 relaxation in a fixed cell for the elastic constants, 2 runs (8 atoms, 15×15×15 k-mesh, 3 steps): 17 to 19 min each on 16 vCPUs.", "Together these used 9.4 vCPU-hours."]}}